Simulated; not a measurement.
{"formula": "Re2O7", "space_group": "P2_12_12_1", "property": "a structure, formation energy and energy above competing phases from up to four learned potentials", "method": {"name": "a look by learned potentials, starting from the crystal as relaxed in r²SCAN+rVV10", "program": "UPET 0.3.1; MACE 0.3.16; ASE 3.30", "run_in": "the learned potential PET-MAD", "as_run": ["Learned potentials relaxed the crystal again, with its symmetry kept, so the structure and all values here come from their relaxations and not from DFT's. They give no moments and no gap. This is PET-MAD's structure."], "in_general": "Up to four learned potentials, and not DFT, relax the crystal, its elements and its likeliest competing phases: PET-MAD 1.6 and PET-OMATPES, which learned r²SCAN, and PET-OMat and MACE-MPA-0, which learned PBE. The first that suits it gives the values. None has dispersion or tells magnetic orders apart. For nine in ten dense, nonmagnetic crystals, volume was within 1% of r²SCAN's, and energy above competing phases within 25 meV per atom. ASE relaxes each structure, and our own scripts compare their energies. A gas is taken as a solid, with a fixed correction to r²SCAN's gas in the potentials that learned that functional.", "caveats": ["This crystal's bonds form no network in three dimensions. If its parts are held together only weakly, the volume can be far off, since the energy then changes little with the gaps between them and no potential has dispersion."]}, "notes": ["potential | learned from | space group | volume (Å³ per atom) | formation energy (eV per atom) | height above the lowest mixture (meV per atom) | height above the formula's lowest other listed structure (meV per atom)", "Fixed settings of the potentials' relaxations of a crystal and its competing phases, unless a run says otherwise: BFGS moves the atoms and the cell together, in steps of up to 0.15 Å, until the forces are under 0.003 eV/Å or ten energies in a row lie within 0.04 meV per atom. It stops after 300 steps, or fewer in a cell of over 20 atoms, and has then settled only if its energy moved by under 2 meV per atom in the last fifth of those steps."], "caution": "Some of these results are doubtful; see the notes after them.", "values": {"volume_in_a_learned_potential_at_its_own_relaxed_structure_in_Å³_per_atom": 14.78, "formation_energy_in_a_learned_potential_at_its_own_relaxed_structures_in_eV_per_atom": -1.632, "energy_above_competing_phases_in_a_learned_potential_at_its_own_relaxed_structures_in_meV_per_atom": -66}, "structure": {"cell": {"a": 5.391, "b": 12.309, "c": 15.021}, "sites": [["Re", "4a", 0.0758, 0.2341, 0.1339], ["Re", "4a", 0.0767, 0.4805, 0.8735], ["Re", "4a", 0.1671, 0.0282, 0.8564], ["Re", "4a", 0.1775, 0.7771, 0.1353], ["O", "4a", 0.018, 0.2563, 0.272], ["O", "4a", 0.0229, 0.5072, 0.738], ["O", "4a", 0.0259, 0.2133, 0.0242], ["O", "4a", 0.0173, 0.4479, 0.9809], ["O", "4a", 0.0471, 0.7296, 0.0404], ["O", "4a", 0.0315, 0.9854, 0.9518], ["O", "4a", 0.0597, 0.294, 0.6551], ["O", "4a", 0.0715, 0.0451, 0.3401], ["O", "4a", 0.2295, 0.0844, 0.6266], ["O", "4a", 0.2349, 0.8341, 0.3611], ["O", "4a", 0.2364, 0.409, 0.3825], ["O", "4a", 0.2124, 0.6214, 0.3415], ["O", "4a", 0.214, 0.8702, 0.6602], ["O", "4a", 0.2612, 0.3457, 0.1339]], "relaxed_in": "r²SCAN+rVV10", "starting_structure": "a measured one from the Crystallography Open Database"}, "notes_on_the_results": {"notes": ["Learned potentials relaxed the crystal again, with its symmetry kept, so the structure and all values here come from their relaxations and not from DFT's. They give no moments and no gap. This is PET-MAD's structure.", "Relaxed Re₂O₇: space group P2_12_12_1, 72 atoms in the primitive cell, 14.78 Å³ per atom, 6.05 g/cm³", "{\"group\": \"P2_12_12_1\", \"cell\": {\"a\": 5.474, \"b\": 12.607, \"c\": 15.414}, \"sites\": [[\"Re\", \"4a\", 0.0554, 0.2319, 0.1367], [\"Re\", \"4a\", 0.0574, 0.4743, 0.8694], [\"Re\", \"4a\", 0.1722, 0.0261, 0.8576], [\"Re\", \"4a\", 0.1919, 0.7784, 0.1365], [\"O\", \"4a\", -0.0005, 0.2563, 0.2734], [\"O\", \"4a\", 0.0093, 0.5037, 0.7353], [\"O\", \"4a\", 0.0085, 0.2131, 0.0295], [\"O\", \"4a\", -0.0007, 0.4459, 0.9747], [\"O\", \"4a\", 0.0558, 0.737, 0.0439], [\"O\", \"4a\", 0.0233, 0.9901, 0.9493], [\"O\", \"4a\", 0.0481, 0.2918, 0.6524], [\"O\", \"4a\", 0.0715, 0.0478, 0.3475], [\"O\", \"4a\", 0.2258, 0.0852, 0.6301], [\"O\", \"4a\", 0.2355, 0.8388, 0.3604], [\"O\", \"4a\", 0.2414, 0.4239, 0.3756], [\"O\", \"4a\", 0.2546, 0.6326, 0.3381], [\"O\", \"4a\", 0.256, 0.8764, 0.6634], [\"O\", \"4a\", 0.2522, 0.3357, 0.1388]]}", "Neighbours: Re1 and Re2 have 6 O (3 at 1.69 to 1.76 and 3 at 2.09 to 2.17 Å) [ReO₆ octahedron, uneven bonds, angles 77 to 103°]. Re3 and Re4 have 4 O at 1.69 to 1.78 Å [ReO₄ tetrahedron]. O1, O2, O9, O10, O12 and O13 have 2 Re (1 at 1.76 to 1.78 and 1 at 2.09 to 2.17 Å) (147 to 153° apart). O3, O4, O5, O6, O7, O8, O11 and O14 have 1 Re at 1.69 to 1.70 Å. The shortest Re–Re distance is 3.70 Å.", "The strongest bonds, judged by their lengths, form layers, and the shortest contact between those is O–O at 2.97 Å.", "PET-MAD | r²SCAN | P2_12_12_1 | 14.78 | −1.632 | −66 | −17", "PET-OMATPES | r²SCAN | P2_12_12_1 | 14.62 | −1.512 | −58 | −16", "PET-OMat | PBE | P2_12_12_1 | 16.59 | −1.498 | −77 | −11", "MACE-MPA-0 | PBE | P2_12_12_1 | 17.81 | −1.411 | −38 | −11", "Each potential's energies are on its own scale. It relaxed the elements too, and the listed phases that were likeliest to compete: 4 compounds of other formulas and 2 other structures of this formula. In PET-MAD the energy above these competing phases is −66 meV per atom, which is the height above the mixture.", "In PET-MAD, the lowest mixture is 89% ReO₃ (from the Materials Project, space group Im-3) and 11% elemental O (based on a solid in space group C2/m), by atoms. In PET-OMATPES and PET-OMat, it is 89% ReO₃ (from the Materials Project, space group Pm-3m) and 11% elemental O (based on a solid in space group C2/m), by atoms. In MACE-MPA-0, it is 89% ReO₃ (from the Materials Project, space group Pm-3m) and 11% elemental O (based on a solid in space group Cmmm, relaxed from C2/m), by atoms. In each potential, the formula's lowest other listed structure is Re₂O₇ (structure by analogy, space group Pbca).", "In PET-OMat and MACE-MPA-0, which learned PBE, the volume is at least 12% larger than in PET-MAD and PET-OMATPES, which learned r²SCAN, where about 2% is usual. This crystal's bonds form no network in three dimensions. If its parts are held together only weakly, the volume can be far off, since the energy then changes little with the gaps between them and no potential has dispersion.", "Relaxing the crystal took 53 steps in PET-MAD, 47 steps in PET-OMATPES (from PET-MAD's result), 76 steps in PET-OMat and 83 steps in MACE-MPA-0."]}, "run_times": {"this_calculation": ["The learned potentials MACE-MPA-0, PET-MAD, PET-OMat and PET-OMATPES, relaxation in each, 11 runs: from 25 s (2 atoms) to 4.2 min (72 atoms) on 4 vCPUs, summing to 17 min."]}}